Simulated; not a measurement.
{"formula": "La3GaC", "space_group": "C2/m", "property": "magnetic moments under pressure", "method": {"name": "r²SCAN, from cells of slightly less and more volume with the shape and atoms relaxed, at 0 K", "program": "dft", "known_error": "In our tests of r²SCAN on three strongly magnetic metals, the net moment's fall with pressure was within 12% of the measured one in two of them, but three times too small in YFe₂, and in 29 crystals whose d ln m/d ln V was 1 or more, another meta-GGA found no magnetic order in half, and typically differed by a factor of two in the rest."}, "caution": "Some of these results are doubtful; see the notes after them.", "values": {"log_moment_slope_with_log_volume": null, "hydrostatic_bulk_modulus_GPa": 29.9}, "structure": {"cell": {"a": 15.379, "b": 3.882, "c": 9.132, "beta": 92.15}, "sites": [["La", "4i", 0.0507, 0, 0.2758], ["La", "4i", 0.2444, 0, 0.6757], ["La", "4i", 0.3502, 0, 0.0301], ["Ga", "4i", 0.4143, 0, 0.4436], ["C", "4i", 0.2002, 0, 0.153]], "relaxed_in": "r²SCAN", "starting_structure": "a calculated one from the Alexandria database"}, "ground_state": {"method": "r²SCAN", "program": "dft", "energy_above_hull_meV_per_atom": 57, "magnetic_order": "ferromagnetic", "kind_of_order_is_decided_in_this_method": false}, "notes_on_the_results": {"notes": ["With 2% less and more volume (steps of 0.02 in ln V), and the shape and atoms relaxed, in the same magnetic order, the pressure changes by +0.51 and −0.68 GPa, which is a bulk modulus of 29.9 GPa. Each 1% of volume changes a by −0.13%, b by 0.39% and c by 0.72%, and the angles too.", "The integral of the spin density's size, which is 0.20 μB per atom, changes by −13.61% when squeezed and by +8.06% when stretched. Those make no single slope, as where the spin state changes. The squeezed side alone gives a d ln m/d ln V of 6.81 and the stretched side 4.03, and neither counts as a result.", "Its elastic constants give a hydrostatic bulk modulus of 31.6 GPa instead, so the modulus and any slopes are rough.", "The remaining notes are on the crystal's structure and ground state.", "The magnetic order is undecided, since the lowest states are too close to rank with confidence. DFT often gives a metal weak moments that the real one lacks, so this one's may not be real."]}, "run_times": {"this_property": ["r²SCAN relaxation in a fixed cell, 9 runs (10 atoms, 400 k-points, spin-polarised): from 91 s to 4.2 min (both of those: 5 steps) on 16 vCPUs, summing to 25 min."]}}